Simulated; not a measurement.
{"formula": "Ba2Au2In", "space_group": "C2/c", "property": "optical response and colour of a metal", "method": {"name": "r²SCAN", "program": "dft", "known_error": "In our tests on 21 metals, its reflectance near 633 nm missed the measured one by 4 percentage points in the median, but by 19 to 28 in copper, TiN and AuAl₂, and in an earlier test by 38 in VN."}, "notes": ["The spectrum is that of independent particles, without local fields or spin–orbit coupling. The free electrons' damping isn't calculated, but taken as 0.1 eV. The transitions between bands are smeared by 0.1 eV, and their lifetimes, which would smooth peaks and dips, are left out.", "A reflectance is a flat surface's at normal incidence, and the colour is that of its mirror reflection in daylight. They and ε are means over polarisations. The film is free-standing and has that mean ε, and the sunlight is AM1.5G. The sphere is far smaller than the wavelength, and a value for a range is a mean over photon energy.", "r²SCAN puts the filled d bands of Au too high, so any transitions from them begin too low, in a true metal by some tenths of an eV.", "The lowest plasmon is taken as the first energy at which ε₁ rises through zero with an ε₂ under 2, or under 5 if that zero is sharp. The strongest peak of energy loss can lie far higher."], "structure": {"cell": {"a": 11.301, "b": 6.335, "c": 8.859, "beta": 104.93}, "sites": [["Ba", "8f", 0.1486, 0.1473, 0.1464], ["Au", "8f", 0.1376, 0.363, 0.4939], ["In", "4e", 0, 0.641, 0.25]], "relaxed_in": "r²SCAN", "starting_structure": "a calculated one, made by putting other elements into a structure from the Materials Project or the Crystallography Open Database and relaxing it with the learned potential PET-OMat"}, "values": {"unscreened_plasma_energy_of_free_electrons_eV": 2.73, "least_unscreened_plasma_energy_over_polarisations_eV": 2.48, "polarisation_of_plasmon_and_onset": "in the direction in which the crystal conducts best", "lowest_plasmon_eV": 7.47, "interband_onset_eV": null, "reflectance_percent": {"450 nm": 49, "550 nm": 62, "633 nm": 64, "650 nm": 64}, "permittivity_at_633_nm": {"ε1": -8.1, "ε2": 14}, "interband_ε2": {"0.5 eV": 67, "0.75 eV": 44, "1 eV": 36, "1.25 eV": 27, "1.5 eV": 22, "2 eV": 13, "3 eV": 4.4, "5 eV": 6.1}, "plasmonic_quality_−ε1/ε2_at_633_nm": 0.58, "colour_CIELAB": {"L*": 82, "a*": -1, "b*": 12, "C*": 12}, "sunlight_absorbed_by_an_opaque_piece_percent": 40, "daylight_through_a_10_nm_film_percent": 38, "width_of_hyperbolic_range_eV": 0.0, "absorption_of_a_small_sphere_in_water_um2_per_um3": {"400 to 700 nm": 34, "700 to 1350 nm": 5.7}, "mean_interband_ε2_from_800_to_2500_nm": 37}, "ground_state": {"method": "r²SCAN", "program": "dft", "energy_above_hull_meV_per_atom": 28, "magnetic_order": "none"}, "notes_on_the_results": {"notes": ["The free electrons' plasma energy is 2.73 eV (3.0 at 10° from a, 2.7 along b and 2.5 nearly perpendicular to the ab plane). The plasmon is given for light polarised in the direction in which the crystal conducts best. That polarisation's ε₁ first rises through zero at 4.17 eV, but with an ε₂ of 4.1 that is too damped to count as a plasmon. With such a loss a zero counts only if its width is under a fifth of its energy, and this one's width is 4.12 eV. The lowest zero that is sharp, or has little loss, is the plasmon at 7.47 eV.", "Up to 8 eV, the mean ε₂ of the transitions between bands has a local peak of 6.8 at 5.2 eV. For light polarised in the direction in which the crystal conducts best, the ε₂ of the transitions between bands is already over 1 at 0.3 eV, the lowest energy that is looked at, so no onset is given. A clear window, in which it stays under 1 just above the plasmon, is looked for only where the plasmon lies under 5 eV.", "At 633 nm, by axis, ε is −13 + 9.5i at 21° from c, −7.2 + 19i at 36° from a and −4.5 + 14i along b. Depending on the polarisation, the reflectance runs from 55 to 75%, a contrast of 19 points by the unrounded values.", "Between 0.5 and 5 eV, a small sphere of it in water absorbs with its most prominent peak at 2.96 eV, where its cross-section for each volume is 57 μm² per μm³ and ε is −4.2 + 4.9i for the polarisation that absorbs most. The sphere's plasmon needs ε₁ near −3.5 and a small ε₂.", "From 3.05 eV to 5.21 eV, ε₁ is negative for one polarisation and positive for another, and that is the widest of several such stretches. But to count as hyperbolic it has to be larger in size than ε₂ in both, and no such range is 0.05 eV wide. Within that stretch it comes nearest at 3.81 eV, where ε is −1.4 + 4.0i at 14° from a and 1.4 + 4.3i along b."]}, "run_times": {"this_property": ["r²SCAN single point with independent-particle optics (10 atoms, 200 k-points, 100-point k-mesh for the optics, 175 bands, k·p interpolation between the k-points): 38 s on 16 vCPUs (AMD EPYC)."]}}